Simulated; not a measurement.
{"film": "amorphous In–Zn oxide (In:Zn = 1:2)", "defect": "one added H", "method": "Plane-wave PAW DFT in VASP 6.6.1, with the potentials In_d, Ga_d_GW, Zn, O and H, at 450 eV, in a periodic amorphous cell of about 72 metal atoms, made self-consistent at the one k-point (¼, ¼, ¼). Each run begins with a rough one in PBEsol, which in a charged cell gives a BRMIX warning, as it starts from neutral atoms. Every run is a single point at a structure that r²SCAN relaxed in our DFT code, in a cell that a learned potential had quenched. A defect's structure is a minimum from a search about one site. It needn't be the lowest there, nor its charge the stable one. The cell has one defect for about 100 O, and a uniform background cancels any charge. Its O are matched to the perfect film's by the least movement, which also names any vacant site, and a distance from the defect is from the nearest of that site and its H. r²SCAN and LAK are meta-GGAs, and HSE06 is a screened hybrid. A shift is a core electron's binding energy, as XPS sees it, less its element's mean in the perfect cell. An initial-state shift has no hole, and is that of the depth of r²SCAN's 1s level, for the metals too. A shift with the hole comes from the cost in total energy of taking an electron from one atom's O 1s, In 3d, Ga 2p or Zn 2p shell and out of the cell, while the valence electrons relax, without spin, and the atoms and the other core electrons are held. That cost less the 1s level's depth is set against its mean over eight O, or two atoms of that metal, drawn at random from the perfect cell, and the difference is added to the initial-state shift. A defect's cell is aligned with the perfect one on the levels of the half of the atoms that lie furthest from the defect. The atoms described are any hydroxyl's O, the nearest metal to any H on metal and, where electrons are trapped, the nearby metal or pair of metals whose spheres gain most s electrons in r²SCAN. Beside an H, those must also match the metals that hold the electrons in our DFT code. If that leaves no O or no metal, the most changed one is added, which is that within 4 Å whose 1s level the defect moves most, up or down. In, Ga and Zn count as bonded to O within 2.65, 2.35 and 2.5 Å, and to H within 2.45, 2.2 and 2.25, and H to O within 1.3.", "film's_making": "The film is modelled by 7 cubic, periodic and stoichiometric cells of 156 atoms, with no surface and no hydrogen of their own. A learned potential cooled each from a melt, at 10 K/ps from 1,900 to 700 K, at no pressure. 1 more of this film's cells was dropped for beginning to crystallise. r²SCAN relaxed the cells to zero pressure, though a cube keeps a shear stress of about 1 GPa, and aged them: it put a vacancy (neutral, and +2) or a proton at each O, or a hydride beside each metal atom, relaxed, undid that and relaxed again, and kept any form that was over 0.04 eV lower with no O–O or metal–metal bond. A wider search can still find lower ones. A sputtered or ALD film isn't made so, and its structure may differ.", "known_errors": "An initial-state shift can have the wrong sign beside a defect: in our first 450 or so defects, r²SCAN's hole added 0.4 to 1.0 eV at a hydroxyl, and took 0.3 to 1.0 eV from a metal with trapped electrons, 0.2 ± 0.1 from a hydride's metal and 0.1 ± 0.2 from an O beside a vacancy. Beside a charged defect that was alone, with no free carriers, the shifts would be roughly 0.2 eV higher for each positive charge and lower for each negative one, which can be 100% of them, and that isn't added. The few drawn atoms leave the zero of the shifts with a hole unsure by about 0.04 eV, or 8% of a shift of 0.5 eV. In five defects' cells, a cutoff of 600 eV or four k-points moved r²SCAN's shifts by at most 0.01 eV, or 2% of their mean size. Between gases, such shifts were within about 5% of those of PySCF with all electrons, though each metal had only two or three gases. No larger cell was tried, and no second code has repeated a film.", "lab_check": "Against hydroxyls' measured O 1s shifts in eight crystalline hydroxides and oxyhydroxides, r²SCAN's were 14% (0.16 eV) off on average, mostly too small, which passes our bar of 25%. LAK's and HSE06's were 12% off. In amorphous InGaZnO₄, ZnGa₂O₄ and ZnAl₂O₄, seven separations of O 1s from a metal's line, less the same in that metal's own oxide, were 92% (0.23 eV) off in r²SCAN, which misses that bar, though the sources themselves scatter by 0.1 to 0.3 eV. The shifts of metal–metal bonds in GaSe and InSe had the right sign and were 33% too small, but are too few for a test. No shift at a vacancy or a hydride was checked.", "series": "XPS shifts: added H atoms in amorphous In–Zn oxide (In:Zn = 1:2)", "cell": {"name": "cell 1, site 143", "atoms_with_no_defect": "In24 Zn48 O84", "side_Å": 12.46, "film's_density_g/cm³": 6.17}, "charge": "+1", "hydrogen_is": "a hydroxyl", "atoms_within_4_Å_of_the_defect_or_described_below,_by_their_numbers_in_this_cell,_xyz_in_Å": "H 156: 0.00 0.00 0.00; O 141: 0.66 -0.62 0.39; O 132: -1.47 1.03 -0.02; Zn 25: -2.05 -0.63 0.83; In 0: 2.26 0.50 1.16; O 143: -1.67 -2.22 -0.18; In 21: 0.39 -2.77 0.36; In 16: -1.71 1.13 -2.09; O 87: 0.99 1.92 2.28; Zn 46: 0.10 0.30 3.15; O 126: 0.15 2.10 -2.49; O 151: 2.48 2.12 -0.14; Zn 28: -1.62 2.77 0.67; O 144: -1.62 -0.47 2.83; O 155: -1.61 -0.85 -2.88; O 118: 1.94 -0.63 2.98; Zn 52: 1.29 3.32 0.85; O 121: 0.96 -3.01 -1.88; O 149: 2.70 -0.53 -2.49; In 15: 2.27 1.94 -2.21; O 108: 2.38 -2.91 1.11; Zn 29: -2.47 -2.35 -2.05; Zn 70: 0.00 -2.13 -3.36", "atoms": [{"line": "O 1s of atom 141", "is": "a hydroxyl's O", "neighbours_(and_how_many_O_each_metal_has)": "In at 2.09 Å (5 O), In at 2.17 Å (6 O); H at 0.980 Å", "from_the_defect_Å": 0.98, "in_the_perfect_film": "In at 2.04 Å (5 O), Zn at 2.07 Å (5 O), In at 2.09 Å (6 O)", "moved_from_there_Å": 0.44, "initial-state_shift_in_r²SCAN_eV": 0.51, "of_which_the_change_from_the_perfect_film_eV": 1.14, "shift_with_the_hole_eV": {"r²SCAN": 1.37, "LAK": 1.53, "HSE06": 1.42}}, {"line": "Zn 2p of atom 25", "is": "the most changed metal within 4 Å", "neighbours": "O at 1.93, 1.95, 1.96 and 2.05 Å; nearest metal Zn at 3.02 Å", "from_the_defect_Å": 2.3, "in_the_perfect_film": "O at 1.94, 1.99, 2.07, 2.10 and 2.11 Å; nearest metal Zn at 3.05 Å", "moved_from_there_Å": 0.32, "initial-state_shift_in_r²SCAN_eV": -0.08, "of_which_the_change_from_the_perfect_film_eV": 0.62, "shift_with_the_hole_eV": {"r²SCAN": 0.0, "LAK": -0.05, "HSE06": -0.02}}], "other_atoms_within_4_Å": {"columns": "the atom (and its neighbours), its distance from the defect in Å, its initial-state shift in r²SCAN, and the change in that from the perfect film, in eV", "rows": ["O 132 (InZn2) 1.80 0.21 0.51", "In 0 (5 O) 2.58 0.24 0.10", "O 143 (In2Zn2) 2.79 0.21 0.41", "In 21 (6 O) 2.82 0.08 0.27", "In 16 (5 O) 2.93 0.24 0.10", "O 87 (InZn3) 3.14 0.39 0.22", "Zn 46 (4 O) 3.16 0.31 0.27", "O 126 (In2Zn2) 3.26 0.12 -0.03", "O 151 (In2Zn2) 3.27 0.13 0.00", "Zn 28 (3 O) 3.28 0.69 0.29", "O 144 (InZn3) 3.30 0.73 0.36", "O 155 (InZn3) 3.41 0.45 0.03", "O 118 (In3Zn) 3.61 0.41 0.22", "Zn 52 (4 O) 3.66 0.04 0.02", "O 121 (In2Zn2) 3.67 0.37 0.03", "O 149 (In2Zn2) 3.71 -0.15 -0.04", "In 15 (6 O) 3.72 -0.06 -0.01", "O 108 (In3Zn) 3.92 -0.08 0.07", "Zn 29 (4 O) 3.98 0.42 0.15", "Zn 70 (4 O) 3.98 0.07 0.01"]}, "initial-state_shifts_in_r²SCAN_of_the_cell's_83_O_other_than_a_hydroxyl's": {"mean_change_from_the_perfect_film_of_the_11_within_4_Å_eV": 0.16, "greatest_eV": {"here": 0.73, "at_the_same_sites_in_the_perfect_film": 0.64}, "number_over_+0.8_eV": {"here": 0, "at_the_same_sites_in_the_perfect_film": 0}}, "rough_addition_to_the_shifts_beside_the_defect_if_it_were_alone,_with_no_background_or_free_carriers,_as_a_point_charge_in_the_film's_calculated_static_permittivity_eV": 0.19, "mean_seconds_for_one_hole_on_16_vCPUs,_with_the_last_two_starting_from_r²SCAN's_orbitals": {"the start in PBEsol": 199, "r²SCAN": 372, "LAK": 422, "HSE06": 2119}, "run_times": ["r²SCAN ground state, with core levels and field gradients, in VASP, 2 runs (156 to 157 atoms): 484 to 585 s each on 16 vCPUs (AMD EPYC, Intel Xeon).", "single points with a core hole in r²SCAN, then LAK, then HSE06, in VASP, 2 runs (157 atoms): 3,094 to 3,134 s each on 16 vCPUs (AMD EPYC).", "LAK ground state, with core levels and field gradients, in VASP (157 atoms): 774 s on 16 vCPUs (AMD EPYC).", "HSE06 ground state, with core levels and field gradients, in VASP (157 atoms): 2,226 s on 16 vCPUs (Intel Xeon)."]}